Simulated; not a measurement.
{"formula": "Sc2VInN", "space_group": "P4/mmm", "property": "orbital make-up of the electronic states", "method": {"name": "r²SCAN, with Löwdin's projections of the states", "program": "our DFT code", "known_error": "In our tests on 61 crystals, our DFT code and VASP agreed within 0.05 eV on a centre and 1 point on a share nine times in ten, but another choice of orbitals often changes a share by 10 to 60% of itself, and typically moves a centre by 0.1 eV, or by 0.3 for an early metal's d and 0.7 for a metal's p."}, "notes": ["Our DFT code projects the states on free atoms' orbitals, made orthogonal by Löwdin's method, and our own script averages over energy, so counts and shares are approximate.", "A shell's centre is the mean energy of the middle 80% of its filled states, over all its element's atoms, and its marks are the means around their 10% and 90% points. Its count includes its share of the bonds, so a formally empty shell has one too.", "What a shell has below the lowest energy that is counted, as in the 2s bands of N, O and F, is left out, so its count can be short.", "Energies are from the Fermi level, and states are counted down to −12 eV, or −17 for In 5s. A shell may have gaps between its marks, so its centre is a mean and needn't be a level. Weight in a distant band can pull a mark far out, and the centre too.", "Densities of states are of both spins, and are converged to about 5%, except beside narrow peaks and in dips. Those at the Fermi level are averaged over about 0.1 eV, so beside a steep edge they take in its tail.", "The rest of the states lies in shells that aren't named, such as most elements' outer s, or in no orbital, as between the atoms. Most metals' empty p shells aren't projected on, so their neighbours' counts and shares take in part of that weight.", "The d shell of Sc is wide enough to take in part of the neighbours' states, so its weight in the filled states and at the Fermi level can be too high.", "These states are calculated without spin–orbit coupling, which would split In 5p.", "The remaining notes are on the crystal's structure and ground state.", "r²SCAN can give a metal moments that are too large, or that the real one lacks, and can choose the wrong order."], "values": {"filled_shells": {"Sc 3d": {"electrons_per_atom": 1.8, "centre_eV": -2.32, "lower_mark_eV": -5.4, "upper_mark_eV": -0.4}, "V 3d": {"electrons_per_atom": 3.7, "centre_eV": -1.52, "lower_mark_eV": -4.6, "upper_mark_eV": -0.4}, "In 5s": {"electrons_per_atom": 1.2, "centre_eV": -6.3, "lower_mark_eV": -7.2, "upper_mark_eV": -4.2}, "In 5p": {"electrons_per_atom": 2.8, "centre_eV": -2.11, "lower_mark_eV": -4.4, "upper_mark_eV": -1.1}, "N 2p": {"electrons_per_atom": 4.3, "centre_eV": -4.49, "lower_mark_eV": -5.7, "upper_mark_eV": -3.1}}, "states_at_the_fermi_level_per_eV_per_atom": 0.37, "mean_states_per_eV_per_atom_in_ranges_from_the_fermi_level": {"−1.5 to 0 eV": 0.63, "−0.3 to 0 eV": 0.47, "0 to 0.3 eV": 0.35, "0 to 1.5 eV": 0.6}, "shares_at_the_fermi_level_percent": {"Sc 3d": 50, "V 3d": 34, "In 5p": 6, "N 2p": 2, "the rest": 7}, "states_at_the_fermi_level_per_eV_per_atom_of_its_element": {"Sc 3d": 0.46, "V 3d": 0.63, "In 5s": 0.006, "In 5p": 0.12, "N 2p": 0.036}}, "structure": {"cell": {"a": 4.432, "c": 4.167}, "sites": [["Sc", "2e", 0, 0.5, 0.5], ["V", "1a", 0, 0, 0], ["In", "1c", 0.5, 0.5, 0], ["N", "1b", 0, 0, 0.5]], "relaxed_in": "r²SCAN", "starting_structure": "a calculated one from the Alexandria database"}, "ground_state": {"method": "r²SCAN", "program": "our DFT code", "energy_above_hull_meV_per_atom": 38, "magnetic_order": "antiferromagnetic"}, "notes_on_the_results": {"notes": ["Within 1.5 eV of the Fermi level the density of states, per eV and atom and averaged over about 0.1 eV, is highest (1.27) at +1.45 eV. Within 1.5 eV of the Fermi level it is lowest (0.27) at +0.40 eV."]}, "run_times": {"this_property": ["Our DFT code, r²SCAN single point with density of states (10 atoms, 320 k-points, 1,800-point k-mesh for the density of states, spin-polarised): 17 s on 16 vCPUs (AMD EPYC)."]}}